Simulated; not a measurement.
{"formula": "Ca2CuGe6", "space_group": "Amm2", "property": "orbital make-up of the electronic states", "method": {"name": "r²SCAN, with Löwdin's projections of the states", "program": "our DFT code", "known_error": "In our tests on 61 crystals, our DFT code and VASP agreed within 0.05 eV on a centre and 1 point on a share nine times in ten, but another choice of orbitals often changes a share by 10 to 60% of itself, and typically moves a centre by 0.1 eV, or by 0.3 for an early metal's d and 0.7 for a metal's p."}, "notes": ["Our DFT code projects the states on free atoms' orbitals, made orthogonal by Löwdin's method, and our own script averages over energy, so counts and shares are approximate.", "A shell's centre is the mean energy of the middle 80% of its filled states, over all its element's atoms, and its marks are the means around their 10% and 90% points. Its count includes its share of the bonds, so a formally empty shell has one too.", "Energies are from the Fermi level, and states are counted down to −12 eV, or −17 for Ge 4s and Ge 4p. A shell may have gaps between its marks, so its centre is a mean and needn't be a level. Weight in a distant band can pull a mark far out, and the centre too.", "Densities of states are of both spins, and are converged to about 5%, except beside narrow peaks and in dips. Those at the Fermi level are averaged over about 0.1 eV, so beside a steep edge they take in its tail.", "The rest of the states lies in shells that aren't named, such as most elements' outer s, or in no orbital, as between the atoms. Most metals' empty p shells aren't projected on, so their neighbours' counts and shares take in part of that weight.", "The empty d shell of Ca is projected on for the shares, and not for the counts.", "The d shell of Ca is wide enough to take in part of the neighbours' states, so its weight at the Fermi level can be too high."], "values": {"filled_shells": {"Cu 3d": {"electrons_per_atom": 9.7, "centre_eV": -4.01, "lower_mark_eV": -4.9, "upper_mark_eV": -2.8}, "Ge 4s": {"electrons_per_atom": 1.5, "centre_eV": -8.4, "lower_mark_eV": -11.3, "upper_mark_eV": -3.3}, "Ge 4p": {"electrons_per_atom": 2.9, "centre_eV": -3.07, "lower_mark_eV": -8.1, "upper_mark_eV": -0.7}}, "states_at_the_fermi_level_per_eV_per_atom": 0.33, "mean_states_per_eV_per_atom_in_ranges_from_the_fermi_level": {"−1.5 to 0 eV": 0.41, "−0.3 to 0 eV": 0.33, "0 to 0.3 eV": 0.28, "0 to 1.5 eV": 0.29}, "shares_at_the_fermi_level_percent": {"Ge 4p": 65, "Ca 3d": 20, "Ge 4s": 7, "Cu 3d": 3, "the rest": 4}, "states_at_the_fermi_level_per_eV_per_atom_of_its_element": {"Ca 3d": 0.29, "Cu 3d": 0.09, "Ge 4s": 0.036, "Ge 4p": 0.32}}, "structure": {"cell": {"a": 4.122, "b": 3.988, "c": 22.309}, "sites": [["Ca", "2a", 0, 0, 0], ["Ca", "2a", 0, 0, 0.333], ["Cu", "2b", 0.5, 0, 0.5557], ["Ge", "2a", 0, 0, 0.6144], ["Ge", "2a", 0, 0, 0.7253], ["Ge", "2b", 0.5, 0, 0.1156], ["Ge", "2b", 0.5, 0, 0.2264], ["Ge", "2b", 0.5, 0, 0.4494], ["Ge", "2b", 0.5, 0, 0.8836]], "relaxed_in": "r²SCAN", "starting_structure": "a calculated one from the Alexandria database"}, "ground_state": {"method": "r²SCAN", "program": "our DFT code", "energy_above_hull_meV_per_atom": 113, "magnetic_order": "none"}, "notes_on_the_results": {"notes": ["Within 1.5 eV of the Fermi level the density of states, per eV and atom and averaged over about 0.1 eV, is highest (0.54) at −1.40 eV. Within 1.5 eV of the Fermi level it is lowest (0.24) at +0.30 eV."]}, "run_times": {"this_property": ["Our DFT code, r²SCAN single point with density of states, 2 runs (9 atoms, 9×9×9 k-mesh, 4,624-point k-mesh for the density of states): 1.7 to 2.2 min each on 16 vCPUs.", "Of these, the runs added for the analysis of the shells (methods run: r²SCAN) used 35 vCPU-minutes.", "Of these, the runs added for the analysis of the Fermi level (methods run: r²SCAN) used 27 vCPU-minutes.", "A calculation may also rest on runs that weren't added for it."]}}